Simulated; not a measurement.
{"material": "amorphous SiO₂/largely crystalline HfO₂ with an oxide layer of 75% Po and 25% Dy", "family": "dipole layers between amorphous silica and largely crystalline hafnia", "design": {"dopant": "Dy", "codopant": "Po", "share": 75}, "added_cations_1e14_per_cm2": {"Dy": 1.81, "Po": 5.44}, "method": "Learned potentials made this structure. NEP89 quenched the two films, and PET-MAD relaxed them, and then, with every mass set to 25 u, melted the middle of the stack at 5000 K, held it at 3200 K for 4.5 ps, cooled it to 1400 K in 9 ps and then to 100 K, and relaxed it. r²SCAN in our DFT code at 500 eV (PAW, Γ point, dipole correction) then relaxed it for up to 12 steps, towards 0.12 eV/Å. Atoms tagged 0 stayed where the potentials put them, and those tagged 2 moved as one body. The undoped stacks' and crystalline oxides' values were calculated beforehand in our DFT code, with the same PAW files. A threshold shift is the vacuum step of a blank, which is the same stack with a layer of HfO₂, less this stack's. The learned potential is poor for open 4f shells, so it melted Y in place of Dy, and only the DFT relaxation tells the two apart. There Dy is trivalent, with its 4f electrons held in the core, so their levels are left out of the gap.", "check_against_measurements": "This method missed its check: for six elements, differences between mean shifts were 0.32 V off, where 0.25 was allowed and predicting no change gives 0.44. That supports a large change's direction, and not its size. The other quantities are unchecked. Measured with Dy alone, in other stacks: about −0.25 V from a 1 nm cap, of which an unknown share reached the interface (Van Elshocht et al., Journal of Vacuum Science and Technology B 27, 209, 2009). No measured shift was compared for Po.", "limits": "There is no silicon channel, gate metal or fixed charge, and the layer was put at the interface by hand. The potentials have no explicit long-range electrostatics. PET-MAD's energies favour large dipoles more than r²SCAN's do, so it probably exaggerates differences between layers. The slab's free faces can set its gap. The melt's height is fixed by an assumed volume for each oxide, which the added thickness mostly repeats.", "note": "This is one small glass. Its step scatters from glass to glass by 0.6 to 1.2 V, depending on the layer, so only the mean of many is a prediction. A state's shares are as our DFT code divides it among the atoms, and another division would give other shares.", "caution": "Some of these results are doubtful; see the notes after them.", "zero_of_the_shifts": "The blank only adds HfO₂ to HfO₂, which should shift nothing, yet its vacuum step lies 0.26 ± 0.05 V from that of the stack with no layer, for an unknown cause. So the zero of these shifts is unsure by about that much, and those from the blank were mostly more negative than the measured ones.", "threshold_shift_of_all_cells_V": {"mean": -0.756, "standard_error": 0.068, "cells": 127, "mean_from_the_stack_with_no_layer": -0.495}, "r2SCAN": {"vacuum_step_hafnia_less_silica_eV": -1.158, "slab_gap_eV": 3.177, "highest_filled_state_shares": {"O": 0.83, "Si": 0.01, "Hf": 0.02, "Po": 0.12, "Dy": 0.02}, "lowest_empty_state_shares": {"O": 0.47, "Si": 0.0, "Hf": 0.08, "Po": 0.44, "Dy": 0.01}, "threshold_shift_V": 0.274, "largest_force_left_eV_per_angstrom": 0.22, "dopants": {"Dy": {"effective_coordination_number": 5.08, "oxygen_bond_angstrom": 2.226, "share_of_its_oxygens_on_Si": 0.18, "share_of_its_oxygens_on_Hf": 0.82}, "Po": {"effective_coordination_number": 3.48, "oxygen_bond_angstrom": 2.068, "share_of_its_oxygens_on_Si": 0.3, "share_of_its_oxygens_on_Hf": 0.61}}, "Si_O_Si_bridges": 42, "oxygens_on_one_Si": 12, "O_O_bonds": 0}, "structure_from_the_learned_potentials": {"cell_angstrom": [10.5, 10.5, 29.0], "elements": "O Si O O O O Si O O O Si O O Si O O Si Si Si O O Si O O O Si Si O Si O O O Si O O Si Si O O Si O Si O Si O O O O Si Si O O Si O O Si O O Si O O O O O O O Si O O O Si O O O Hf O O O O O Hf O O Hf O O Hf O O O Hf O O O Hf O O O Hf O Hf O O O O O O O O O O O Hf O O Hf Hf Hf O O Hf O O Hf Hf Hf Hf Hf Hf Hf O O O Hf Hf Hf O O O O O O Hf O O O O Po O Po O O Po O Po Po Dy O O Po O O O O O O Dy", "tags": "01001000101100110111010010110011010010011000100000010010000101110110111111221222111211221221211221211122211212222211212222212122211111112111121211111111111111111111111", "positions_angstrom": [[7.891, 5.193, 6.149], [9.411, 1.725, 10.149], [6.822, 0.282, 7.879], [1.609, 0.13, 7.83], [1.688, 2.19, 10.019], [0.536, 1.276, 5.708], [8.693, 3.921, 6.813], [8.406, 7.182, 7.85], [1.784, 9.778, 10.371], [0.491, 7.145, 7.743], [8.944, 4.64, 9.913], [7.855, 1.737, 9.694], [2.058, 3.404, 5.199], [9.74, 7.282, 8.789], [9.753, 6.054, 9.903], [6.508, 6.583, 11.968], [4.563, 2.6, 8.088], [0.393, 9.237, 13.742], [1.803, 4.386, 13.14], [7.441, 4.816, 10.396], [5.439, 8.671, 7.582], [0.219, 9.502, 10.824], [3.94, 5.146, 5.06], [1.858, 6.798, 5.47], [2.644, 4.976, 9.417], [4.308, 0.776, 5.759], [6.044, 5.471, 10.859], [0.201, 8.666, 12.209], [6.03, 9.64, 8.733], [7.02, 7.79, 5.676], [6.735, 9.293, 10.109], [0.5, 3.488, 13.544], [7.302, 1.797, 8.145], [9.957, 8.654, 9.647], [4.41, 7.724, 5.315], [0.564, 7.515, 6.146], [6.983, 6.146, 13.473], [9.622, 7.086, 5.518], [4.414, 2.258, 5.01], [2.678, 3.518, 10.171], [9.927, 0.477, 11.077], [1.221, 1.483, 8.632], [6.127, 2.892, 8.185], [3.434, 6.524, 5.796], [3.053, 3.956, 14.156], [3.928, 3.719, 7.133], [5.436, 10.142, 5.402], [4.317, 1.161, 7.351], [8.194, 6.815, 6.27], [3.628, 3.622, 5.544], [8.135, 2.38, 6.861], [1.623, 5.975, 13.343], [0.884, 2.815, 6.128], [3.536, 6.479, 7.406], [10.115, 1.404, 8.736], [1.424, 10.497, 6.208], [8.848, 4.271, 8.374], [2.868, 0.084, 5.471], [5.616, 8.594, 5.966], [9.61, 3.306, 10.686], [0.703, 9.109, 5.889], [5.26, 4.293, 11.638], [2.437, 3.91, 11.714], [4.417, 10.039, 9.396], [10.112, 3.799, 6.04], [4.021, 2.779, 9.596], [3.609, 6.249, 9.022], [1.507, 2.741, 7.645], [5.125, 5.971, 9.611], [8.308, 5.144, 13.399], [3.315, 9.16, 10.266], [3.133, 7.636, 9.731], [1.584, 7.531, 17.593], [6.567, 2.74, 14.204], [10.102, 0.459, 22.46], [8.354, 9.843, 22.173], [9.003, 3.067, 15.656], [6.602, 9.521, 23.985], [8.353, 7.12, 21.981], [8.35, 1.87, 21.974], [4.89, 3.51, 13.363], [7.48, 8.703, 19.474], [5.953, 4.068, 16.772], [4.851, 8.374, 23.562], [5.037, 6.328, 18.173], [6.411, 9.93, 13.502], [1.35, 8.376, 23.566], [1.35, 4.597, 22.176], [3.167, 6.017, 20.345], [4.851, 9.844, 22.171], [8.351, 3.121, 23.56], [1.302, 0.707, 16.057], [8.352, 4.595, 22.174], [1.668, 10.246, 13.508], [4.715, 7.347, 19.852], [3.102, 1.828, 23.929], [3.106, 7.08, 23.938], [4.138, 1.631, 15.527], [6.601, 5.708, 22.465], [10.195, 8.025, 19.18], [4.943, 1.855, 19.866], [4.297, 1.628, 12.763], [4.849, 4.596, 22.174], [6.598, 7.08, 23.933], [6.6, 1.829, 23.928], [9.45, 9.855, 14.132], [7.945, 3.848, 18.561], [4.847, 7.121, 21.978], [6.573, 8.708, 16.627], [4.849, 1.87, 21.974], [10.098, 1.827, 23.932], [1.351, 9.845, 22.173], [3.101, 0.459, 22.459], [1.348, 7.123, 21.983], [4.969, 9.165, 18.917], [5.926, 2.151, 16.154], [8.353, 8.373, 23.564], [5.945, 4.538, 18.742], [3.1, 9.522, 23.986], [1.348, 1.872, 21.976], [4.85, 3.121, 23.56], [10.103, 9.52, 23.989], [10.098, 7.078, 23.942], [10.24, 0.68, 17.357], [10.101, 5.711, 22.468], [8.128, 2.338, 19.894], [1.349, 3.123, 23.562], [6.603, 0.458, 22.458], [3.1, 5.711, 22.466], [6.84, 10.041, 18.172], [0.86, 0.041, 18.79], [9.226, 9.468, 16.719], [6.525, 6.076, 20.254], [7.655, 9.466, 15.005], [1.306, 6.789, 19.688], [8.443, 7.061, 19.801], [6.6, 4.269, 23.987], [6.653, 0.716, 20.321], [5.73, 5.374, 14.183], [6.374, 3.265, 20.332], [10.339, 6.052, 16.027], [10.1, 4.268, 23.99], [10.078, 7.714, 17.142], [3.099, 4.269, 23.989], [3.776, 7.532, 15.423], [4.016, 9.24, 11.768], [5.554, 1.226, 18.002], [2.877, 9.865, 18.509], [8.522, 0.94, 18.488], [1.335, 3.138, 19.504], [7.236, 0.634, 16.082], [3.232, 0.69, 20.114], [5.563, 0.084, 11.812], [8.56, 6.467, 17.86], [2.013, 6.522, 15.409], [8.786, 3.184, 13.712], [5.642, 6.766, 16.07], [7.316, 7.388, 14.464], [1.086, 4.98, 18.624], [2.336, 1.439, 14.471], [10.086, 5.902, 20.456], [4.229, 3.485, 19.006], [0.359, 2.636, 17.77], [10.031, 2.912, 20.33], [2.742, 8.392, 19.866], [0.789, 8.193, 14.973], [9.583, 4.468, 17.264]]}, "structure_after_r2SCAN": {"cell_angstrom": [10.5, 10.5, 29.0], "elements": "O Si O O O O Si O O O Si O O Si O O Si Si Si O O Si O O O Si Si O Si O O O Si O O Si Si O O Si O Si O Si O O O O Si Si O O Si O O Si O O Si O O O O O O O Si O O O Si O O O Hf O O O O O Hf O O Hf O O Hf O O O Hf O O O Hf O O O Hf O Hf O O O O O O O O O O O Hf O O Hf Hf Hf O O Hf O O Hf Hf Hf Hf Hf Hf Hf O O O Hf Hf Hf O O O O O O Hf O O O O Po O Po O O Po O Po Po Dy O O Po O O O O O O Dy", "tags": "01001000101100110111010010110011010010011000100000010010000101110110111111221222111211221221211221211122211212222211212222212122211111112111121211111111111111111111111", "positions_angstrom": [[7.891, 5.193, 6.149], [9.408, 1.727, 10.144], [6.822, 0.282, 7.879], [1.609, 0.13, 7.83], [1.681, 2.187, 10.024], [0.536, 1.276, 5.708], [8.693, 3.921, 6.813], [8.406, 7.182, 7.85], [1.753, 9.754, 10.374], [0.491, 7.145, 7.743], [8.951, 4.652, 9.906], [7.85, 1.737, 9.696], [2.058, 3.404, 5.199], [9.74, 7.282, 8.789], [9.772, 6.059, 9.9], [6.408, 6.551, 11.955], [4.563, 2.6, 8.088], [0.292, 9.058, 13.688], [1.7, 4.183, 13.15], [7.448, 4.851, 10.372], [5.439, 8.671, 7.582], [0.179, 9.483, 10.796], [3.94, 5.146, 5.06], [1.858, 6.798, 5.47], [2.653, 4.953, 9.46], [4.308, 0.776, 5.759], [6.025, 5.447, 10.815], [0.094, 8.572, 12.129], [6.03, 9.64, 8.733], [7.02, 7.79, 5.676], [6.721, 9.314, 10.118], [0.373, 3.279, 13.384], [7.302, 1.797, 8.145], [9.917, 8.683, 9.593], [4.41, 7.724, 5.315], [0.564, 7.515, 6.146], [6.871, 6.058, 13.444], [9.622, 7.086, 5.518], [4.414, 2.258, 5.01], [2.702, 3.484, 10.19], [9.919, 0.473, 11.075], [1.221, 1.483, 8.632], [6.127, 2.892, 8.185], [3.434, 6.524, 5.796], [2.907, 3.733, 14.22], [3.928, 3.719, 7.133], [5.436, 10.142, 5.402], [4.317, 1.161, 7.351], [8.194, 6.815, 6.27], [3.628, 3.622, 5.544], [8.135, 2.38, 6.861], [1.523, 5.77, 13.331], [0.884, 2.815, 6.128], [3.536, 6.479, 7.406], [10.116, 1.404, 8.737], [1.424, 10.497, 6.208], [8.848, 4.271, 8.374], [2.868, 0.084, 5.471], [5.616, 8.594, 5.966], [9.595, 3.309, 10.677], [0.703, 9.109, 5.889], [5.272, 4.227, 11.554], [2.543, 3.808, 11.771], [4.393, 10.022, 9.381], [10.112, 3.799, 6.04], [4.022, 2.734, 9.595], [3.596, 6.235, 9.014], [1.507, 2.741, 7.645], [5.12, 5.958, 9.567], [8.165, 5.028, 13.336], [3.291, 9.142, 10.249], [3.11, 7.614, 9.728], [1.351, 7.322, 17.504], [6.378, 2.605, 14.042], [9.801, 0.056, 22.281], [8.054, 9.44, 21.994], [8.899, 2.945, 15.504], [6.302, 9.118, 23.806], [8.052, 6.716, 21.802], [8.049, 1.467, 21.795], [4.727, 3.472, 13.248], [7.123, 8.267, 19.419], [5.607, 3.578, 16.616], [4.551, 7.97, 23.383], [4.783, 5.991, 17.974], [6.324, 9.896, 13.437], [1.05, 7.972, 23.387], [1.05, 4.194, 21.997], [2.891, 5.639, 20.161], [4.55, 9.441, 21.992], [8.05, 2.718, 23.381], [1.064, 0.463, 15.954], [8.052, 4.191, 21.995], [1.669, 9.938, 13.513], [4.446, 6.984, 19.694], [2.802, 1.425, 23.75], [2.806, 6.676, 23.759], [3.926, 0.982, 15.416], [6.301, 5.305, 22.286], [9.872, 7.645, 19.046], [4.632, 1.469, 19.678], [4.208, 1.583, 12.661], [4.549, 4.193, 21.996], [6.298, 6.677, 23.754], [6.3, 1.426, 23.749], [9.397, 9.786, 14.064], [7.642, 3.559, 18.412], [4.547, 6.718, 21.799], [6.343, 8.678, 16.476], [4.549, 1.467, 21.795], [9.797, 1.424, 23.754], [1.05, 9.442, 21.994], [2.8, 0.056, 22.28], [1.048, 6.72, 21.804], [4.671, 8.796, 18.741], [5.703, 1.737, 15.95], [8.052, 7.97, 23.385], [5.589, 4.148, 18.531], [2.8, 9.118, 23.807], [1.047, 1.469, 21.797], [4.549, 2.718, 23.381], [9.802, 9.116, 23.81], [9.798, 6.674, 23.763], [9.972, 0.398, 17.213], [9.8, 5.308, 22.289], [7.846, 2.053, 19.76], [1.049, 2.72, 23.383], [6.303, 0.054, 22.279], [2.8, 5.308, 22.288], [6.609, 9.723, 18.208], [0.568, -0.344, 18.601], [9.002, 9.157, 16.594], [6.212, 5.667, 20.074], [7.579, 9.357, 14.906], [1.031, 6.459, 19.569], [8.126, 6.623, 19.629], [6.3, 3.866, 23.808], [6.345, 0.33, 20.149], [5.597, 5.307, 14.148], [6.041, 2.888, 20.14], [10.222, 5.738, 15.978], [9.8, 3.865, 23.811], [9.818, 7.404, 17.018], [2.799, 3.866, 23.81], [3.544, 7.438, 15.368], [3.99, 9.228, 11.747], [5.341, 0.878, 17.827], [2.558, 9.466, 18.353], [8.295, 0.59, 18.452], [1.068, 2.848, 19.394], [7.312, 0.589, 15.896], [2.925, 0.321, 19.937], [5.498, 0.08, 11.77], [8.234, 6.183, 17.64], [1.85, 6.336, 15.373], [8.612, 3.072, 13.604], [5.432, 6.762, 15.986], [7.236, 7.286, 14.434], [0.872, 4.676, 18.481], [2.177, 1.162, 14.437], [9.784, 5.504, 20.266], [3.864, 3.087, 18.841], [0.13, 2.325, 17.661], [9.738, 2.66, 20.142], [2.474, 8.05, 19.764], [0.553, 7.937, 14.881], [9.365, 4.184, 17.211]]}, "notes_on_the_results": {"known_limit": "Where our DFT code holds a lanthanide's 4f shell in the core, it uses pslibrary's PAW files with an added f projector. That projector was set by agreement with VASP, so a repeat in VASP isn't wholly independent. "}, "run_times": ["melt and quench of 2 cells with the learned potential PET-MAD, 64 runs (167 atoms): 2,096 to 4,806 s each on 4 vCPUs (AMD EPYC, Intel Xeon).", "r²SCAN relaxation in our DFT code, 128 runs (167 atoms): 538 to 2,374 s each on 16 vCPUs (AMD EPYC, Intel Xeon).", "HSE06 single point in our DFT code, 4 runs (167 atoms): 766 to 1,958 s each on 16 vCPUs (AMD EPYC, Intel Xeon)."]}